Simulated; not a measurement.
{"material": "amorphous Ta₂O₅", "defect": "Cl in place of O", "method": "These results are calculated by density functional theory, in the hybrid HSE06 unless a key names another functional. The film is modelled by 6 periodic cells, with no surface, which were chosen from 8 for a low energy and a wide gap. First the learned potential PET-MAD-S 1.6 quenched them from the melt at about 70 K/ps, with springs to keep hot anions from pairing. r²SCAN then aged each by keeping whichever of over 100 local disturbances lowered it, and r²SCAN+rVV10 relaxed it to zero stress. Plain r²SCAN then relaxed its atoms once more. Each site is a random O atom of a cell. The film only relaxes about the defect, and isn't melted or annealed with it, so an impurity that was there during growth may be bonded otherwise. Our plane-wave PAW DFT code relaxed each charge at fixed volume and spin, first in r²SCAN (500 eV) from distorted starts and from the neighbouring charges' structures, and then in HSE06 (450 eV) from the best of those, at Γ. Spin–orbit coupling and zero-point motion are left out. Charged cells have Kumagai and Oba's correction, and vertical levels that of Gake et al., both in our own code, with the film's dielectric constants from perturbation theory in r²SCAN, at Γ in one to three of its cells.", "known_error": "In our tests, mostly on vacancies, H and main-group guests in oxides and nitrides, a site's thermodynamic level in HSE06 moved by 0.05 eV in VASP at the same structures (root mean square), by 0.2 in a cell four times as large, and by 0.2 with 60% more starts, which moved a mean of six sites by 0.1. Most hardly moved, and a few by 1 eV or more. Those starts moved HSE06's vertical levels by 0.4 eV, and formation energies in both HSE06 and r²SCAN by 0.2, apart from two sites in Si₃N₄. Where we compared them, HSE06's gaps of such cells lay from about 1.5 eV under measured ones (SiO₂ and AlN) to about 1 over (Nb₂O₅), so whether a level near an edge is in a real film's gap isn't settled.", "check_against_measurements": "In HSE06, eleven vertical levels in amorphous oxides were 0.9 eV from measured absorption, photoemission and detrapping energies (root mean square), which misses our bar of 0.6, though an absorption also has the attraction that these leave out. The error in a change was 1.2 eV, against 2.1 for predicting none. HSE06's thermodynamic levels in two silicate glasses failed against redox potentials in melts: under 80% of pairs were in order, and changes were worse than predicting none. A melt compensates each charge and these cells don't, and the errors follow the defect's charge, by about 1 eV for each unit.", "definitions": "A level is the Fermi level at which two relaxed charges are equal in energy, whatever barrier lies between them. A vertical level keeps the atoms of its first charge, and has no attraction between electron and hole. Each method's edges are its own highest filled and lowest empty levels of the same cell with nothing added. They can be tail states, and they and the film's own traps can lie on the miscoordinated atoms that a fast quench leaves. U is the level at which a charge gains an electron less that at which it loses one. It is given only at sites where every carrier is on or beside the defect, so its mean needn't be the difference of the mean levels. A carrier counts as spread if under about half of it lies in a sphere of 15 atoms' volume. So small a cell can't hold a shallow, hydrogen-like state. A state with no unpaired electron is spin-restricted. Each method has its own state of each charge, which is the lowest that it found, except that one with a spread carrier has to be 0.7 eV lower to count, and one with a carrier trapped elsewhere 0.5 eV. Charges that weren't tried can be lower, as the film itself can trap further carriers. A bond is any contact within 0.45 Å of the covalent radii's sum that no third atom bridges at over 80°. Formation energies have the Fermi level at the method's own valence edge, and exchange atoms with Cl₂ molecules and O₂ molecules. They leave out what the glass itself gained, where undoing the defect shows a gain.", "charges_tried": ["+1", "0", "−1"], "sites": 6, "levels": [{"charges": "+1/0", "above_valence_edge_in_hse06_ev": {"mean": 4.55, "standard_deviation": 0.19, "sites": 6}, "below_conduction_edge_in_hse06_ev": {"mean": 0.34, "standard_deviation": 0.17, "sites": 6}, "above_valence_edge_by_site_in_hse06_ev": [4.81, 4.33, 4.4, 4.66, 4.64, 4.43], "above_valence_edge_where_all_carriers_are_on_or_beside_the_defect_in_hse06_ev": {"mean": 4.52, "standard_deviation": 0.2, "sites": 5}, "above_valence_edge_in_r2scan_ev": {"mean": 3.69, "standard_deviation": 0.19, "sites": 6}, "notes_on_hse06": ["At 5 of the 6 sites the spin changes on the atoms beside the Cl, and hardly on the Cl itself.", "At 1 of the 6 sites a carrier lies mainly on the film's atoms beyond the defect's first neighbours at charge 0, in a trap that the film has anyway or that the defect made."]}, {"charges": "0/−1", "above_valence_edge_in_hse06_ev": {"mean": 4.31, "standard_deviation": 0.38, "sites": 6}, "below_conduction_edge_in_hse06_ev": {"mean": 0.58, "standard_deviation": 0.36, "sites": 6}, "above_valence_edge_by_site_in_hse06_ev": [4.11, 3.72, 4.69, 4.68, 4.18, 4.46], "above_valence_edge_in_r2scan_ev": {"mean": 3.56, "standard_deviation": 0.35, "sites": 6}, "notes_on_hse06": ["At 5 of the 6 sites a carrier lies mainly on the film's atoms beyond the defect's first neighbours at charge −1, in a trap that the film has anyway or that the defect made.", "At 1 of the 6 sites a carrier lies mainly on the film's atoms beyond the defect's first neighbours at charge 0, in a trap that the film has anyway or that the defect made."]}, {"charges": "+1/−1", "above_valence_edge_in_hse06_ev": {"mean": 4.43, "standard_deviation": 0.22, "sites": 6}, "below_conduction_edge_in_hse06_ev": {"mean": 0.46, "standard_deviation": 0.19, "sites": 6}, "above_valence_edge_by_site_in_hse06_ev": [4.46, 4.03, 4.54, 4.67, 4.41, 4.45], "above_valence_edge_where_all_carriers_are_on_or_beside_the_defect_in_hse06_ev": {"mean": 4.67, "sites": 1}, "above_valence_edge_in_r2scan_ev": {"mean": 3.62, "standard_deviation": 0.22, "sites": 6}, "notes_on_hse06": ["At 5 of the 6 sites a carrier lies mainly on the film's atoms beyond the defect's first neighbours at charge −1, in a trap that the film has anyway or that the defect made."]}], "vertical_levels": [{"from_charge": "0", "to_charge": "+1", "above_valence_edge_in_hse06_ev": {"mean": 3.47, "standard_deviation": 0.14, "sites": 5}, "below_conduction_edge_in_hse06_ev": {"mean": 1.38, "standard_deviation": 0.15, "sites": 5}, "above_valence_edge_by_site_in_hse06_ev": [3.29, 3.38, 3.59, null, 3.64, 3.48], "notes_on_hse06": ["At 1 of the 6 sites there is no value, as a carrier lay away from the defect, the orbital nearest the gap wasn't the defect's, the changed state wasn't found on it, or a calculation failed. The mean leaves such sites out."]}, {"from_charge": "−1", "to_charge": "0", "above_valence_edge_in_hse06_ev": {"mean": 3.45, "sites": 1}, "below_conduction_edge_in_hse06_ev": {"mean": 1.6, "sites": 1}, "above_valence_edge_by_site_in_hse06_ev": [null, null, null, 3.45, null, null], "notes_on_hse06": ["At 5 of the 6 sites there is no value, as a carrier lay away from the defect, the orbital nearest the gap wasn't the defect's, the changed state wasn't found on it, or a calculation failed. The mean leaves such sites out."]}], "states_in_hse06": [{"charge": "+1", "sites_where_it_is_the_lowest_of_the_charges_tried_somewhere_in_the_gap": 6, "sites_by_unpaired_electrons": {"0": 6}, "bonds_of_the_added_Cl": {"Ta": {"mean_number": 2.3, "mean_length_angstrom": 2.55}}, "formation_energy_in_hse06_ev": {"mean": -0.64, "standard_deviation": 0.7, "sites": 6}, "formation_energy_in_r2scan_ev": {"mean": 0.07, "standard_deviation": 0.69, "sites": 6}}, {"charge": "0", "sites_by_where_its_carriers_lie": {"on or beside the defect": 5, "some trapped elsewhere in the film": 1}, "sites_where_it_is_the_lowest_of_the_charges_tried_somewhere_in_the_gap": 3, "sites_by_unpaired_electrons": {"1": 6}, "sites_by_element_with_most_spin": {"Ta": 6}, "the_guests_spin_and_bonds_are_of": "the 5 of these sites with no carrier elsewhere", "spin_on_the_added_Cl_where_the_state_has_unpaired_electrons": {"mean": 0.04, "standard_deviation": 0.01, "sites": 5}, "bonds_of_the_added_Cl": {"Ta": {"mean_number": 2.4, "mean_length_angstrom": 2.55}}, "formation_energy_in_hse06_ev": {"mean": 3.9, "standard_deviation": 0.65, "sites": 6}, "formation_energy_in_r2scan_ev": {"mean": 3.75, "standard_deviation": 0.62, "sites": 6}}, {"charge": "−1", "sites_by_where_its_carriers_lie": {"some trapped elsewhere in the film": 5, "on or beside the defect": 1}, "sites_where_it_is_the_lowest_of_the_charges_tried_somewhere_in_the_gap": 6, "sites_by_unpaired_electrons": {"0": 4, "2": 2}, "sites_by_element_with_most_spin": {"Ta": 2}, "the_guests_spin_and_bonds_are_of": "the 1 of these sites with no carrier elsewhere", "bonds_of_the_added_Cl": {"Ta": {"mean_number": 4.0, "mean_length_angstrom": 2.69}}, "formation_energy_in_hse06_ev": {"mean": 8.21, "standard_deviation": 0.51, "sites": 6}, "formation_energy_in_r2scan_ev": {"mean": 7.31, "standard_deviation": 0.52, "sites": 6}}], "film": {"cells": 6, "atoms_in_a_cell": {"O": 75, "Ta": 30}, "atoms_of_all_its_cells_by_number_of_bonds_in_r2scan": {"O": {"2": 305, "3": 144, "4": 1}, "Ta": {"4": 2, "5": 50, "6": 109, "7": 18, "8": 1}}, "density_in_r2scan_rvv10_g_per_cm3": 7.66, "static_dielectric_constant_in_r2scan": 22.49, "electronic_dielectric_constant_in_r2scan": 4.44, "gap_in_hse06_ev": 4.88, "gap_in_r2scan_ev": 3.78, "cells_found_to_trap_one_hole_stably_with_nothing_added_in_hse06": "6 of 6", "level_of_that_hole_above_valence_edge_in_hse06_ev": {"mean": 1.01, "standard_deviation": 0.08, "sites": 6}, "cells_found_to_trap_one_electron_stably_with_nothing_added_in_hse06": "6 of 6", "level_of_that_electron_above_valence_edge_in_hse06_ev": {"mean": 4.6, "standard_deviation": 0.14, "sites": 6}}, "run_times": ["a batch of r²SCAN relaxations in our DFT code, 76 runs (105 atoms): 13 to 537 s each on 16 vCPUs (AMD EPYC).", "a batch of HSE06 relaxations in our DFT code, 34 runs (2 to 105 atoms): 10 to 1,107 s each on 16 vCPUs (AMD EPYC).", "a batch of HSE06 single points in our DFT code, 6 runs (105 atoms): 35 to 88 s each on 16 vCPUs (AMD EPYC)."]}